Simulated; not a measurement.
{"material": "amorphous SiO₂/largely crystalline HfO₂ with an oxide layer of 75% U and 25% Al", "family": "dipole layers between amorphous silica and largely crystalline hafnia", "design": {"dopant": "U", "codopant": "Al", "share": 25}, "added_cations_1e14_per_cm2": {"Al": 1.81, "U": 5.44}, "method": "Learned potentials made this structure. NEP89 quenched the two films, and PET-MAD relaxed them, and then, with every mass set to 25 u, melted the middle of the stack at 5000 K, held it at 3200 K for 4.5 ps, cooled it to 1400 K in 9 ps and then to 100 K, and relaxed it. r²SCAN at 500 eV (PAW, Γ point, dipole correction) then relaxed it for up to 12 steps, towards 0.12 eV/Å. Atoms tagged 0 stayed where the potentials put them, and those tagged 2 moved as one body. The undoped stacks' and crystalline oxides' values were calculated beforehand in the DFT code, with the same PAW files. A threshold shift is the vacuum step of a blank, which is the same stack with a layer of HfO₂, less this stack's.", "check_against_measurements": "This method missed its check: for six elements, differences between mean shifts were 0.32 V off, where 0.25 was allowed and predicting no change gives 0.44. That supports a large change's direction, and not its size. The other quantities are unchecked. Measured with Al alone, in other stacks: +40 mV for each 10¹⁴/cm² (Suarez-Segovia et al., IEEE Electron Device Letters), and +0.12 V for 0.56 nm of its oxide (Zheng et al., IEEE Transactions on Electron Devices, 2022). No measured shift was compared for U.", "limits": "There is no silicon channel, gate metal or fixed charge, and the layer was put at the interface by hand. The potentials have no explicit long-range electrostatics. PET-MAD's energies favour large dipoles more than r²SCAN's do, so it probably exaggerates differences between layers. The slab's free faces can set its gap. The melt's height is fixed by an assumed volume for each oxide, which the added thickness mostly repeats.", "note": "This is one small glass. Its step scatters from glass to glass by 0.6 to 1.2 V, depending on the layer, so only the mean of many is a prediction. A state's shares are as the DFT code divides it among the atoms, and another division would give other shares.", "zero_of_the_shifts": "The blank only adds HfO₂ to HfO₂, which should shift nothing, yet its vacuum step lies 0.26 ± 0.05 V from that of the stack with no layer, for an unknown cause. So the zero of these shifts is unsure by about that much, and those from the blank were mostly more negative than the measured ones. This layer's mean shift is negative from the blank and positive from the stack with no layer, so the calculation doesn't show which way it moves a threshold.", "threshold_shift_of_all_cells_V": {"mean": -0.113, "standard_error": 0.063, "cells": 118, "mean_from_the_stack_with_no_layer": 0.161}, "r2SCAN": {"vacuum_step_hafnia_less_silica_eV": -1.149, "slab_gap_eV": 1.555, "highest_filled_state_shares": {"O": 0.95, "Si": 0.0, "Hf": 0.05, "Al": 0.0, "U": 0.0}, "lowest_empty_state_shares": {"O": 0.1, "Si": 0.0, "Hf": 0.0, "Al": 0.0, "U": 0.9}, "threshold_shift_V": -0.351, "largest_force_left_eV_per_angstrom": 0.376, "dopants": {"Al": {"effective_coordination_number": 3.93, "oxygen_bond_angstrom": 1.768, "share_of_its_oxygens_on_Si": 0.5, "share_of_its_oxygens_on_Hf": 0.25}, "U": {"effective_coordination_number": 4.02, "oxygen_bond_angstrom": 1.979, "share_of_its_oxygens_on_Si": 0.2, "share_of_its_oxygens_on_Hf": 0.4}}, "Si_O_Si_bridges": 42, "oxygens_on_one_Si": 12, "O_O_bonds": 0}, "structure_from_the_learned_potentials": {"cell_angstrom": [10.5, 10.5, 30.0], "elements": "O Si O O O O Si O O O Si O O O Si O O Si O Si O Si O O O Si O Si Si O Si Si O O O O Si O O O O O Si O O O O O Si Si Si Si O O O O O O O O Si O O Si Si Si O O Si O Si O O Hf O Hf Hf Hf Hf O Hf O Hf Hf O O Hf O Hf O Hf O Hf O O Hf O O O Hf O Hf O O O O O O O O O O Hf O O O O O O O O O O O Hf Hf Hf O Hf O O Hf O O O O Hf O Hf O Hf O O O O O Al O O U O U O O O U O O U O O O O O O U O U O O O Al O", "tags": "01010000100110100100010101110100001000111101111011010101101111101001001111221122122112121211222211111221222112212122211112221221111212111222212111111111111111111111111111111", "positions_angstrom": [[2.121, 7.28, 5.189], [6.059, 8.719, 9.891], [10.264, 1.556, 7.924], [3.707, 0.842, 17.074], [2.691, 8.242, 7.678], [8.355, 8.876, 6.744], [4.831, 10.38, 6.073], [0.05, 10.174, 5.963], [6.331, 1.352, 11.924], [6.27, 8.581, 8.311], [0.687, 0.964, 6.7], [2.116, 9.288, 11.295], [0.983, 2.746, 10.211], [10.127, 7.461, 5.56], [1.168, 7.968, 11.234], [0.096, 8.623, 7.976], [5.405, 4.219, 6.339], [5.703, 4.705, 9.884], [1.073, 3.748, 7.529], [0.381, 2.865, 8.683], [3.674, 9.359, 5.494], [8.458, 3.229, 10.099], [3.021, 3.514, 5.666], [5.268, 6.963, 13.378], [0.8, 4.905, 5.205], [5.068, 1.402, 12.916], [2.287, 3.116, 16.37], [2.321, 1.477, 16.442], [0.868, 6.426, 5.773], [4.549, 3.599, 10.258], [1.425, 3.586, 5.953], [3.498, 0.993, 8.295], [4.831, 1.484, 5.598], [4.603, 10.494, 7.665], [7.072, 9.869, 10.316], [6.742, 6.724, 6.582], [9.913, 8.779, 6.514], [4.023, 2.496, 7.897], [3.241, 0.765, 9.852], [0.712, 4.318, 12.543], [8.655, 0.133, 12.253], [7.183, 4.152, 9.81], [6.857, 8.356, 6.825], [9.784, 6.005, 14.334], [3.08, 5.01, 12.031], [8.094, 1.663, 10.046], [5.572, 5.259, 11.507], [1.055, 6.288, 7.391], [1.826, 5.434, 12.958], [4.346, 4.111, 11.8], [1.317, 7.613, 8.281], [6.432, 6.851, 12.187], [0.813, 2.128, 5.55], [10.079, 8.302, 11.229], [2.126, 0.716, 7.443], [3.956, 0.357, 12.341], [9.625, 0.362, 15.039], [6.137, 9.443, 5.829], [9.203, 3.388, 11.556], [1.489, 7.232, 9.819], [3.469, 10.111, 10.989], [9.5, 3.694, 8.976], [0.562, 1.678, 12.635], [5.452, 5.758, 6.952], [7.574, 0.617, 11.183], [3.242, 7.932, 6.161], [4.287, 6.706, 6.345], [4.56, 9.096, 10.372], [4.372, 2.923, 6.354], [5.309, 5.519, 8.559], [0.309, 2.955, 11.736], [7.74, 7.398, 20.134], [9.456, 1.518, 20.384], [5.514, 0.332, 16.233], [2.602, 3.401, 22.79], [4.352, 4.815, 23.276], [2.711, 3.52, 20.694], [7.758, 0.96, 19.212], [4.352, 10.062, 23.289], [6.106, 5.927, 22.996], [4.221, 6.161, 18.648], [9.601, 3.397, 22.794], [0.852, 4.812, 23.276], [2.571, 8.583, 20.47], [4.196, 2.554, 19.716], [2.602, 0.675, 22.993], [9.438, 3.542, 20.603], [4.351, 8.688, 24.761], [9.458, 8.568, 20.642], [7.848, 3.44, 24.749], [4.566, 0.659, 19.308], [2.76, 4.782, 19.098], [9.603, 2.146, 24.378], [2.601, 8.649, 22.806], [4.348, 3.443, 24.747], [0.853, 10.061, 23.289], [9.445, 9.804, 19.027], [7.776, 4.529, 21.261], [0.868, 4.615, 21.029], [1.003, 5.816, 19.146], [6.248, 1.462, 20.493], [7.854, 4.813, 23.279], [0.852, 6.247, 24.807], [8.466, 8.316, 14.91], [4.353, 1.004, 24.806], [6.099, 3.403, 22.792], [6.1, 8.65, 22.806], [1.683, 1.872, 20.656], [4.364, 9.88, 21.117], [0.853, 1.003, 24.808], [0.855, 3.441, 24.747], [7.169, 8.363, 12.631], [2.602, 7.394, 24.385], [2.471, 7.288, 18.82], [7.858, 6.247, 24.809], [9.602, 0.67, 22.998], [6.104, 0.675, 22.995], [0.606, 7.385, 20.418], [5.436, 1.093, 14.452], [5.879, 7.064, 17.601], [7.846, 9.803, 21.191], [9.603, 5.925, 22.991], [9.6, 8.646, 22.804], [4.352, 6.248, 24.805], [6.086, 3.464, 20.559], [7.851, 10.06, 23.291], [6.102, 2.151, 24.376], [0.207, 3.221, 18.894], [0.692, 0.704, 19.514], [6.613, 5.687, 15.339], [0.772, 9.789, 21.085], [2.603, 2.151, 24.375], [6.113, 9.759, 19.098], [2.601, 5.927, 22.991], [8.979, 1.459, 17.529], [4.497, 7.425, 20.271], [6.12, 8.604, 20.681], [7.852, 1.002, 24.811], [9.604, 7.393, 24.385], [0.852, 8.688, 24.761], [6.104, 7.396, 24.387], [7.34, 9.918, 16.576], [7.848, 8.687, 24.762], [4.788, 8.88, 15.729], [2.188, 5.384, 14.496], [4.415, 4.567, 21.247], [2.327, 4.885, 16.144], [9.468, 5.358, 19.323], [7.82, 3.077, 19.314], [9.252, 9.574, 16.591], [8.71, 7.367, 17.552], [7.736, 5.935, 18.321], [1.96, 0.867, 15.011], [2.634, 10.142, 19.264], [8.483, 4.577, 16.834], [8.591, 4.697, 14.092], [6.353, 7.28, 10.587], [6.062, 1.359, 17.843], [9.1, 8.674, 13.065], [4.49, 2.938, 12.868], [5.953, 4.981, 19.055], [3.78, 5.828, 16.645], [10.001, 3.176, 15.159], [7.404, 3.401, 13.911], [0.395, 9.333, 13.497], [5.444, 7.1, 15.483], [0.433, 8.959, 16.68], [10.152, 3.157, 17.047], [7.75, 5.979, 12.613], [1.104, 1.196, 17.518], [0.863, 5.193, 17.155], [0.571, 0.578, 13.999], [1.436, 6.92, 12.439]]}, "structure_after_r2SCAN": {"cell_angstrom": [10.5, 10.5, 30.0], "elements": "O Si O O O O Si O O O Si O O O Si O O Si O Si O Si O O O Si O Si Si O Si Si O O O O Si O O O O O Si O O O O O Si Si Si Si O O O O O O O O Si O O Si Si Si O O Si O Si O O Hf O Hf Hf Hf Hf O Hf O Hf Hf O O Hf O Hf O Hf O Hf O O Hf O O O Hf O Hf O O O O O O O O O O Hf O O O O O O O O O O O Hf Hf Hf O Hf O O Hf O O O O Hf O Hf O Hf O O O O O Al O O U O U O O O U O O U O O O O O O U O U O O O Al O", "tags": "01010000100110100100010101110100001000111101111011010101101111101001001111221122122112121211222211111221222112212122211112221221111212111222212111111111111111111111111111111", "positions_angstrom": [[2.121, 7.28, 5.189], [6.079, 8.725, 9.896], [10.264, 1.556, 7.924], [3.987, 1.231, 17.053], [2.691, 8.242, 7.678], [8.355, 8.876, 6.744], [4.831, 10.38, 6.073], [0.05, 10.174, 5.963], [6.416, 1.442, 11.972], [6.27, 8.581, 8.311], [0.687, 0.964, 6.7], [2.168, 9.388, 11.317], [1.033, 2.849, 10.177], [10.127, 7.461, 5.56], [1.29, 8.033, 11.24], [0.096, 8.623, 7.976], [5.405, 4.219, 6.339], [5.709, 4.685, 9.86], [1.073, 3.748, 7.529], [0.381, 2.865, 8.683], [3.674, 9.359, 5.494], [8.458, 3.243, 10.086], [3.021, 3.514, 5.666], [5.228, 7.003, 13.304], [0.8, 4.905, 5.205], [5.148, 1.491, 12.955], [2.639, 3.506, 16.335], [2.644, 1.863, 16.337], [0.868, 6.426, 5.773], [4.662, 3.476, 10.218], [1.425, 3.586, 5.953], [3.498, 0.993, 8.295], [4.831, 1.484, 5.598], [4.603, 10.494, 7.665], [7.059, 9.88, 10.383], [6.742, 6.724, 6.582], [9.913, 8.779, 6.514], [4.023, 2.496, 7.897], [3.296, 0.797, 9.866], [0.576, 4.578, 12.437], [8.709, 0.178, 12.204], [7.229, 4.254, 9.874], [6.857, 8.356, 6.825], [9.635, 6.603, 14.0], [2.906, 4.783, 11.783], [8.015, 1.697, 9.983], [5.377, 5.336, 11.396], [1.055, 6.288, 7.391], [1.886, 5.474, 12.818], [4.292, 4.06, 11.697], [1.317, 7.613, 8.281], [6.425, 6.767, 12.157], [0.813, 2.128, 5.55], [10.187, 8.304, 11.37], [2.126, 0.716, 7.443], [4.084, 0.389, 12.363], [10.081, 1.046, 15.128], [6.137, 9.443, 5.829], [9.238, 3.311, 11.522], [1.512, 7.287, 9.825], [3.548, 10.166, 11.009], [9.487, 3.687, 8.948], [0.841, 1.929, 12.603], [5.452, 5.758, 6.952], [7.582, 0.672, 11.166], [3.242, 7.932, 6.161], [4.287, 6.706, 6.345], [4.577, 9.09, 10.382], [4.372, 2.923, 6.354], [5.309, 5.519, 8.559], [0.363, 3.116, 11.685], [7.913, 7.978, 19.841], [9.67, 2.092, 20.196], [5.851, 0.731, 16.338], [2.78, 3.96, 22.572], [4.53, 5.374, 23.058], [2.927, 4.093, 20.484], [7.93, 1.552, 18.955], [4.53, 10.621, 23.072], [6.284, 6.486, 22.778], [4.425, 6.732, 18.435], [9.779, 3.956, 22.576], [1.03, 5.371, 23.058], [2.73, 9.077, 20.281], [4.458, 3.192, 19.482], [2.78, 1.234, 22.776], [9.634, 4.103, 20.4], [4.529, 9.247, 24.543], [9.654, 9.089, 20.461], [8.026, 3.998, 24.531], [4.635, 1.241, 19.217], [2.999, 5.344, 18.878], [9.781, 2.705, 24.16], [2.779, 9.208, 22.588], [4.527, 4.002, 24.529], [1.031, 10.619, 23.072], [9.762, 10.288, 18.844], [7.973, 5.121, 21.033], [1.075, 5.159, 20.807], [1.224, 6.338, 18.893], [6.436, 1.986, 20.291], [8.032, 5.372, 23.062], [1.03, 6.806, 24.589], [8.449, 9.04, 14.937], [4.531, 1.563, 24.588], [6.277, 3.961, 22.574], [6.278, 9.209, 22.588], [2.1, 2.336, 20.389], [4.547, 10.455, 20.925], [1.031, 1.562, 24.59], [1.033, 4.0, 24.529], [7.325, 8.107, 12.836], [2.78, 7.953, 24.167], [2.68, 7.809, 18.586], [8.036, 6.805, 24.592], [9.78, 1.228, 22.78], [6.282, 1.234, 22.778], [0.801, 7.922, 20.176], [5.595, 1.275, 14.484], [6.175, 7.594, 17.387], [8.014, 10.355, 20.911], [9.782, 6.484, 22.774], [9.778, 9.205, 22.587], [4.53, 6.807, 24.587], [6.282, 3.997, 20.374], [8.029, 10.619, 23.074], [6.281, 2.71, 24.159], [0.512, 3.763, 18.736], [0.893, 1.264, 19.36], [6.908, 6.08, 15.287], [0.941, 10.335, 20.911], [2.781, 2.71, 24.158], [6.046, 10.295, 18.755], [2.779, 6.486, 22.773], [9.348, 2.052, 17.469], [4.692, 7.985, 20.063], [6.289, 9.208, 20.422], [8.031, 1.56, 24.593], [9.782, 7.952, 24.167], [1.03, 9.247, 24.543], [6.282, 7.955, 24.169], [7.751, 10.6, 16.86], [8.026, 9.246, 24.545], [5.107, 9.268, 15.568], [2.396, 5.408, 14.3], [4.614, 5.15, 21.024], [2.684, 5.263, 15.977], [9.678, 5.888, 19.105], [8.007, 3.643, 19.129], [9.637, 10.168, 16.542], [8.978, 7.743, 17.324], [7.939, 6.422, 18.124], [2.378, 1.222, 14.899], [2.779, 10.601, 19.093], [8.893, 4.968, 16.567], [8.753, 4.954, 14.086], [6.435, 7.318, 10.613], [6.319, 2.068, 17.674], [9.224, 8.825, 13.131], [4.529, 3.006, 12.862], [6.195, 5.56, 18.86], [4.079, 6.324, 16.406], [10.503, 3.749, 14.956], [7.823, 3.461, 14.234], [0.448, 9.671, 13.601], [5.783, 7.549, 15.253], [0.744, 9.381, 16.503], [10.539, 3.631, 16.842], [7.539, 5.641, 12.52], [1.368, 1.601, 17.349], [1.202, 5.676, 16.922], [0.92, 0.898, 13.985], [1.7, 7.01, 12.4]]}, "run_times": ["melt and quench of 2 cells with the learned potential PET-MAD, 64 runs (173 atoms): 2,999 to 6,741 s each on 4 vCPUs (AMD EPYC, Intel Xeon).", "r²SCAN relaxation, 126 runs (173 atoms): 633 to 6,068 s each on 16 vCPUs (AMD EPYC, Intel Xeon).", "HSE06 single point, 4 runs (173 atoms): 687 to 966 s each on 16 vCPUs (AMD EPYC, Intel Xeon)."]}